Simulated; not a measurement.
{"material": "amorphous ZrO₂", "defect": "O vacancy", "method": "These results are calculated by density functional theory, in the hybrid HSE06 unless a key names another functional. The film is modelled by 6 periodic cells, with no surface, which were chosen from 12 for a low energy and a wide gap. First the learned potential PET-MAD-S 1.6 quenched them from the melt at about 70 K/ps, with springs to keep hot anions from pairing. r²SCAN then aged each by keeping whichever of over 100 local disturbances lowered it, and r²SCAN+rVV10 relaxed it to zero stress. Plain r²SCAN then relaxed its atoms once more. Each site is a random O atom of a cell. The film only relaxes about the defect, and isn't melted or annealed with it. The search can move the defect by a bond or more, and to another place at each charge. Our plane-wave PAW DFT code relaxed each charge at fixed volume and spin, first in r²SCAN (500 eV) from distorted starts and from the neighbouring charges' structures, and then in HSE06 (450 eV) from the best of those, at Γ. Spin–orbit coupling and zero-point motion are left out. Charged cells have Kumagai and Oba's correction, and vertical levels that of Gake et al., both in our own code, with the film's dielectric constants from perturbation theory in r²SCAN, at Γ in one to three of its cells.", "known_error": "In our tests, mostly on vacancies, H and main-group guests in oxides and nitrides, a site's thermodynamic level in HSE06 moved by 0.05 eV in VASP at the same structures (root mean square), by 0.2 in a cell four times as large, and by 0.2 with 60% more starts, which moved a mean of six sites by 0.1. Most hardly moved, and a few by 1 eV or more. Those starts moved HSE06's vertical levels by 0.4 eV, and formation energies in both HSE06 and r²SCAN by 0.2, apart from two sites in Si₃N₄. Where we compared them, HSE06's gaps of such cells lay from about 1.5 eV under measured ones (SiO₂ and AlN) to about 1 over (Nb₂O₅), so whether a level near an edge is in a real film's gap isn't settled.", "check_against_measurements": "In HSE06, eleven vertical levels in amorphous oxides were 0.9 eV from measured absorption, photoemission and detrapping energies (root mean square), which misses our bar of 0.6, though an absorption also has the attraction that these leave out. The error in a change was 1.2 eV, against 2.1 for predicting none. HSE06's thermodynamic levels in two silicate glasses failed against redox potentials in melts: under 80% of pairs were in order, and changes were worse than predicting none. A melt compensates each charge and these cells don't, and the errors follow the defect's charge, by about 1 eV for each unit.", "definitions": "A level is the Fermi level at which two relaxed charges are equal in energy, whatever barrier lies between them. A vertical level keeps the atoms of its first charge, and has no attraction between electron and hole. Each method's edges are its own highest filled and lowest empty levels of the same cell with nothing added. They can be tail states, and they and the film's own traps can lie on the miscoordinated atoms that a fast quench leaves. U is the level at which a charge gains an electron less that at which it loses one. It is given only at sites where every carrier is on or beside the defect, so its mean needn't be the difference of the mean levels. A carrier counts as spread if under about half of it lies in a sphere of 15 atoms' volume. So small a cell can't hold a shallow, hydrogen-like state. A state with no unpaired electron is spin-restricted. Each method has its own state of each charge, which is the lowest that it found, except that one with a spread carrier has to be 0.7 eV lower to count, and one with a carrier trapped elsewhere 0.5 eV. Charges that weren't tried can be lower, as the film itself can trap further carriers. A bond is any contact within 0.45 Å of the covalent radii's sum that no third atom bridges at over 80°. Formation energies have the Fermi level at the method's own valence edge, and exchange atoms with O₂ molecules. They leave out what the glass itself gained, where undoing the defect shows a gain. That as first relaxed is of the vacancy where it was made, with no search. An atom's spin or share is that in its Voronoi cell.", "charges_tried": ["+2", "+1", "0", "−1", "−2"], "site": "8 of 12", "place_angstrom": [9.13, 3.8, 9.23], "bonds_of_the_O_that_was_there_in_r2scan": "Zr at 2.00, Zr at 2.09, Zr at 2.29 Å", "the_host_cells_atoms_by_number_of_bonds_in_r2scan": {"O": {"2": 3, "3": 43, "4": 26}, "Zr": {"5": 1, "6": 15, "7": 16, "8": 4}}, "structure_before_relaxing_made_from_the_r2scan_host": {"lattice_angstrom": [[10.861, 0.151, -0.11], [0.15, 10.76, 0.045], [-0.113, 0.045, 11.464]], "positions_angstrom": {"O1": [0.73, 4.31, 7.29], "O2": [6.19, 6.11, 2.67], "O3": [8.78, 1.59, 7.95], "O4": [4.35, 8.71, 2.46], "O5": [4.2, 3.57, 3.59], "O6": [7.6, 9.47, 9.8], "O7": [1.07, 7.69, 3.89], "O8": [5.86, 8.81, 6.15], "O9": [7.68, 1.45, 10.52], "O10": [7.83, 4.8, 4.19], "O11": [6.76, 4.52, 10.33], "O12": [4.13, 9.44, 11.27], "O13": [4.54, 1.29, 11.32], "O14": [1.92, 7.58, 10.97], "O15": [0.41, 2.26, 9.18], "O16": [2.06, 2.89, 0.31], "O17": [6.11, 3.83, 1.19], "O18": [1.89, 5.22, 5.14], "O19": [6.24, 3.5, 5.52], "O20": [0.19, 0.56, 0.43], "O21": [4.6, 7.07, 7.99], "O22": [7.41, 7.14, 4.8], "O23": [0.77, 10.2, 3.79], "O24": [3.66, 10.44, 4.67], "O25": [0.07, 10.2, 6.84], "O26": [3.08, 10.4, 7.68], "O27": [3.69, 4.33, 6.91], "O28": [3.76, 1.9, 5.94], "O29": [10.2, -0.07, 9.42], "O30": [2.92, 2.02, 8.66], "O31": [1.68, 2.32, 4.25], "O32": [6.6, 6.89, 9.81], "O33": [0.8, 1.76, 6.66], "O34": [5.22, 6.02, 5.3], "O35": [10.17, 5.62, 4.28], "O36": [10.24, 1.79, 2.98], "O37": [8.07, 9.63, 7.39], "O38": [2.84, 6.3, 2.16], "O39": [9.06, 10.29, 1.9], "O40": [8.75, 6.04, 10.92], "O41": [6.71, 9.46, 3.83], "O42": [2.85, 5.44, 9.22], "O43": [2.15, 10.86, 10.16], "O44": [7.63, 2.49, 3.04], "O45": [9.8, 7.99, 6.16], "O46": [0.65, 5.04, 10.47], "O47": [8.58, 4.92, 1.79], "O48": [0.96, 8.74, 9.03], "O49": [7.55, 6.92, 7.42], "O50": [1.6, 6.89, 7.17], "O51": [6.26, 4.65, 7.89], "O52": [5.37, 1.07, 2.92], "O53": [9.03, 4.99, 6.86], "O54": [10.57, 6.73, 1.85], "O55": [10.1, 6.87, 8.51], "O56": [10.09, 3.06, 0.39], "O57": [6.09, 0.96, 6.67], "O58": [9.24, 8.35, 3.64], "O59": [0.41, 4.04, 2.4], "O60": [6.71, 10.44, 1.16], "O61": [7.72, 7.58, 1.28], "O62": [10.16, 8.82, 0.2], "O63": [8.83, 10.87, 4.72], "O64": [4.8, 6.33, 11.43], "O65": [9.67, 2.81, 5.3], "O66": [4.3, 3.73, 10.22], "O67": [3.55, 7.81, 4.91], "O68": [1.77, 8.99, 1.58], "O69": [2.76, 0.76, 2.15], "O70": [5.67, 1.89, 8.96], "O71": [5.43, 10.08, 8.53], "Zr72": [6.92, 5.76, 0.53], "Zr73": [5.48, 7.71, 4.08], "Zr74": [2.1, 3.29, 6.04], "Zr75": [3.45, 6.35, 6.39], "Zr76": [9.7, 1.86, 10.3], "Zr77": [2.2, 3.52, 9.95], "Zr78": [5.98, 2.73, 10.94], "Zr79": [10.01, 8.99, 7.95], "Zr80": [4.66, 10.47, 6.44], "Zr81": [8.51, 6.56, 3.11], "Zr82": [-0.11, 6.03, 6.3], "Zr83": [7.44, 0.43, 2.96], "Zr84": [0.94, 1.93, 1.68], "Zr85": [8.24, 5.58, 8.99], "Zr86": [4.92, 5.52, 9.45], "Zr87": [8.14, 9.26, 0.3], "Zr88": [8.09, 9.03, 5.37], "Zr89": [9.41, 3.56, 3.41], "Zr90": [4.7, 10.61, 1.38], "Zr91": [6.38, 8.25, 8.31], "Zr92": [7.22, 0.53, 8.55], "Zr93": [1.25, 6.65, 9.27], "Zr94": [5.25, 2.88, 7.09], "Zr95": [7.05, 5.39, 6.02], "Zr96": [2.51, 9.1, 3.61], "Zr97": [10.63, 8.91, 2.32], "Zr98": [10.33, 5.08, 0.46], "Zr99": [10.6, 0.93, 4.9], "Zr100": [3.9, 0.38, 9.58], "Zr101": [9.94, 3.18, 7.4], "Zr102": [0.9, 9.53, 11.03], "Zr103": [3.56, 7.54, 0.77], "Zr104": [1.12, 0.43, 8.23], "Zr105": [6.09, 3.96, 3.24], "Zr106": [1.28, 5.77, 3.23], "Zr107": [3.61, 1.68, 3.81]}}, "gap_in_hse06_ev": 5.35, "gap_in_r2scan_ev": 4.2, "levels": [{"charges": "+2/+1", "above_valence_edge_in_hse06_ev": 4.27, "below_conduction_edge_in_hse06_ev": 1.08, "above_valence_edge_in_r2scan_ev": 3.3}, {"charges": "+1/0", "above_valence_edge_in_hse06_ev": 4.41, "below_conduction_edge_in_hse06_ev": 0.94, "above_valence_edge_in_r2scan_ev": 3.61}, {"charges": "0/−1", "above_valence_edge_in_hse06_ev": 4.63, "below_conduction_edge_in_hse06_ev": 0.72, "above_valence_edge_in_r2scan_ev": 3.8, "notes_on_hse06": ["Here a carrier lies mainly on the film's atoms beyond the defect's first neighbours at charge −1, in a trap that the film has anyway or that the defect made, or the defect has moved."]}, {"charges": "−1/−2", "above_valence_edge_in_hse06_ev": 4.78, "below_conduction_edge_in_hse06_ev": 0.57, "above_valence_edge_in_r2scan_ev": 3.96, "notes_on_hse06": ["Here a carrier lies mainly on the film's atoms beyond the defect's first neighbours at charge −1 and −2, in a trap that the film has anyway or that the defect made, or the defect has moved."]}], "vertical_levels": [{"from_charge": "+1", "to_charge": "+2", "above_valence_edge_in_hse06_ev": 2.83, "below_conduction_edge_in_hse06_ev": 2.52}, {"from_charge": "+1", "to_charge": "0", "above_valence_edge_in_hse06_ev": 5.13, "below_conduction_edge_in_hse06_ev": 0.22}, {"from_charge": "0", "to_charge": "+1", "above_valence_edge_in_hse06_ev": 3.57, "below_conduction_edge_in_hse06_ev": 1.78}], "u_by_charge_in_hse06_ev": {"+1": 0.14}, "neutral_formation_energy_as_first_relaxed_in_hse06_ev": 5.93, "neutral_formation_energy_as_first_relaxed_in_r2scan_ev": 6.11, "states_in_hse06": [{"charge": "+2", "unpaired_electrons": 0, "lowest_of_the_charges_tried_at_fermi_levels": "below 4.27 eV", "formation_energy_in_hse06_ev": -2.74, "formation_energy_in_r2scan_ev": -0.79, "correction_included_in_hse06_ev": 0.08, "unpaired_electrons_tried_in_either_method": [0], "starts": {"HSE06": 1, "r²SCAN": 7}, "largest_force_ev_per_angstrom": 0.025, "relaxed_positions_of_atoms_that_moved_over_0.15_angstrom": {"O1": [0.46, 4.49, 6.83], "O3": [8.7, 1.88, 8.24], "O5": [4.36, 3.51, 3.51], "O6": [7.96, 9.42, 9.66], "O7": [1.07, 7.51, 4.07], "O12": [3.96, 9.48, 11.29], "O15": [0.23, 2.41, 9.09], "O18": [2.07, 5.33, 5.0], "O23": [0.76, 10.05, 3.88], "O25": [-0.08, 10.34, 6.95], "O27": [3.53, 4.32, 6.86], "O31": [1.82, 2.57, 4.03], "O35": [10.23, 5.51, 4.2], "O37": [8.02, 9.8, 7.29], "O45": [9.85, 8.06, 6.32], "O46": [0.55, 5.03, 10.34], "O51": [5.92, 4.76, 7.85], "O53": [8.62, 4.64, 7.46], "O55": [9.93, 7.07, 8.82], "O56": [9.96, 3.11, 0.19], "O58": [9.34, 8.23, 3.73], "O60": [6.7, 10.27, 1.14], "O65": [9.58, 2.66, 5.31], "O71": [5.47, 10.12, 8.68], "Zr74": [2.03, 3.39, 5.87], "Zr79": [9.81, 9.08, 8.21], "Zr82": [0.25, 6.48, 5.81], "Zr85": [8.21, 5.9, 9.03], "Zr99": [10.51, 0.77, 4.94], "Zr101": [9.97, 3.17, 7.22], "Zr106": [1.35, 5.63, 3.09]}}, {"charge": "+1", "unpaired_electrons": 1, "carriers": "on or beside the defect", "lowest_of_the_charges_tried_at_fermi_levels": "above 4.27 eV and below 4.41 eV", "formation_energy_in_hse06_ev": 1.52, "formation_energy_in_r2scan_ev": 2.51, "correction_included_in_hse06_ev": 0.01, "atoms_with_most_spin": [{"atom": "Zr85", "spin": 0.39, "from_where_the_vacancy_was_made_angstrom": 2.1, "bonds": "O at 2.04, O at 2.12, O at 2.17, O at 2.24, O at 2.25, O at 2.32, O at 2.46 Å"}, {"atom": "Zr101", "spin": 0.2, "from_where_the_vacancy_was_made_angstrom": 2.2, "bonds": "O at 2.02, O at 2.07, O at 2.08, O at 2.08, O at 2.21, O at 2.25 Å"}], "unpaired_electrons_tried_in_either_method": [1], "starts": {"HSE06": 1, "r²SCAN": 17}, "largest_force_ev_per_angstrom": 0.009, "relaxed_positions_of_atoms_that_moved_over_0.15_angstrom": {"O3": [8.67, 1.84, 8.17], "O15": [0.25, 2.34, 9.19], "Zr76": [9.7, 1.72, 10.37]}}, {"charge": "0", "unpaired_electrons": 0, "carriers": "on or beside the defect", "lowest_of_the_charges_tried_at_fermi_levels": "above 4.41 eV and below 4.63 eV", "formation_energy_in_hse06_ev": 5.93, "formation_energy_in_r2scan_ev": 6.12, "other_minima": [{"uncorrected_energy_over_this_in_hse06_ev": 0.13, "unpaired_electrons": 2, "carriers": "some trapped elsewhere in the film"}], "unpaired_electrons_tried_in_either_method": [0, 2], "starts": {"HSE06": 2, "r²SCAN": 14}, "largest_force_ev_per_angstrom": 0.016, "relaxed_positions_of_atoms_that_moved_over_0.15_angstrom": {"O3": [8.73, 1.71, 8.1]}}, {"charge": "−1", "unpaired_electrons": 1, "carriers": "some trapped elsewhere in the film", "lowest_of_the_charges_tried_at_fermi_levels": "above 4.63 eV and below 4.78 eV", "formation_energy_in_hse06_ev": 10.57, "formation_energy_in_r2scan_ev": 9.91, "correction_included_in_hse06_ev": 0.11, "atoms_with_most_spin": [{"atom": "Zr100", "spin": 0.3, "from_where_the_vacancy_was_made_angstrom": 6.1, "bonds": "O at 2.04, O at 2.08, O at 2.08, O at 2.13, O at 2.21, O at 2.31 Å"}, {"atom": "Zr80", "spin": 0.28, "from_where_the_vacancy_was_made_angstrom": 6.7, "bonds": "O at 2.02, O at 2.06, O at 2.08, O at 2.14, O at 2.27, O at 2.33 Å"}], "other_minima": [{"uncorrected_energy_over_this_in_hse06_ev": 0.26, "unpaired_electrons": 1}], "unpaired_electrons_tried_in_either_method": [1], "starts": {"HSE06": 3, "r²SCAN": 17}, "largest_force_ev_per_angstrom": 0.051, "relaxed_positions_of_atoms_that_moved_over_0.15_angstrom": {"O3": [8.76, 1.71, 8.12], "O5": [4.33, 3.52, 3.51], "O6": [7.93, 9.37, 9.66], "O12": [4.06, 9.29, 11.41], "O25": [-0.1, 10.24, 6.95], "O30": [2.8, 2.2, 8.5], "O31": [1.81, 2.46, 4.27], "Zr79": [9.85, 8.99, 8.14], "Zr100": [3.89, 0.63, 9.31]}}, {"charge": "−2", "unpaired_electrons": 0, "carriers": "some trapped elsewhere in the film", "lowest_of_the_charges_tried_at_fermi_levels": "above 4.78 eV", "formation_energy_in_hse06_ev": 15.35, "formation_energy_in_r2scan_ev": 13.88, "correction_included_in_hse06_ev": 0.36, "trapped_pairs": [{"what": "a pair of electrons", "mainly_on": [{"atom": "Zr80", "share": 0.23, "from_where_the_vacancy_was_made_angstrom": 6.6, "bonds": "O at 2.04, O at 2.08, O at 2.13, O at 2.21, O at 2.24, O at 2.36 Å"}, {"atom": "Zr100", "share": 0.23, "from_where_the_vacancy_was_made_angstrom": 6.1, "bonds": "O at 2.08, O at 2.09, O at 2.10, O at 2.20, O at 2.20, O at 2.28 Å"}, {"atom": "Zr94", "share": 0.11, "from_where_the_vacancy_was_made_angstrom": 4.6, "bonds": "O at 2.03, O at 2.07, O at 2.10, O at 2.16, O at 2.17, O at 2.29, O at 2.72 Å"}]}], "unpaired_electrons_tried_in_either_method": [0], "starts": {"HSE06": 1, "r²SCAN": 16}, "largest_force_ev_per_angstrom": 0.037, "relaxed_positions_of_atoms_that_moved_over_0.15_angstrom": {"O3": [8.82, 1.69, 8.14], "O5": [4.33, 3.53, 3.45], "O6": [8.01, 9.35, 9.65], "O12": [4.03, 9.28, 11.43], "O25": [-0.12, 10.23, 6.95], "O30": [2.86, 2.32, 8.4], "O31": [1.82, 2.52, 4.25], "O57": [6.29, 1.02, 6.64], "O60": [6.7, 10.29, 1.11], "O70": [5.78, 2.0, 8.95], "Zr79": [9.83, 8.99, 8.18], "Zr80": [4.69, 10.66, 6.5], "Zr100": [3.93, 0.7, 9.21], "Zr102": [1.05, 9.61, 11.04]}}]}